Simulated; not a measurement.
{"formula": "RuSb2", "space_group": "Pnnm", "property": "the gap, split-off energies, and Rashba and valley splittings of an insulator", "method": {"name": "a study of the band edges with spin–orbit coupling, starting from the crystal as relaxed in r²SCAN", "program": "dft", "settings": {"functional": "r2SCAN"}, "run_in": "r²SCAN with spin–orbit coupling", "as_run": ["The DFT code calculated the crystal again in r²SCAN with spin–orbit coupling, self-consistently and with no atom moved."], "in_general": "The DFT code finds the band edges self-consistently with spin–orbit coupling, on the ground state's structure. A Rashba or other linear coefficient is half the slope at which the spins' branches part, from where time reversal joins them. In r²SCAN, split-off energies lie typically 5% under the measurements in Carrier and Wei (arXiv:cond-mat/0403409). One giant Rashba splitting matches Sakano's photoemission (arXiv:1205.3005). The gaps are too narrow. The DFT code gives the levels and spins. Our own scripts take their differences and slopes, and take the crystal field out of a split-off energy by Hopfield's model."}, "notes": ["The DFT code calculated the crystal again in r²SCAN with spin–orbit coupling, self-consistently and with no atom moved.", "The crystal has an inversion, which with time reversal keeps every level twofold, so no band's spins are split."], "structure": {"cell": {"a": 5.979, "b": 6.714, "c": 3.214}, "sites": [["Ru", "2a", 0, 0, 0], ["Sb", "4g", 0.1825, 0.3588, 0]], "relaxed_in": "r²SCAN", "starting_structure": "a measured one from the Crystallography Open Database"}, "values": {"band_gap_with_spin–orbit_coupling_in_r²SCAN_in_eV": 0.17, "split-off_energy_of_the_valence_edge_in_r²SCAN_in_eV": null, "spin_splitting_at_the_valence_edge_in_r²SCAN_in_meV": 0, "linear_coefficient_of_the_valence_edge's_spin_splitting_in_r²SCAN_in_eV_Å": 0, "share_of_Rashba's_pattern_in_the_valence_edge's_spins_in_r²SCAN_in_%": 0, "share_of_the_valence_edge's_spins_on_one_axis_in_r²SCAN_in_%": null, "overall_share_of_the_valence_edge's_spins_on_one_axis_in_r²SCAN_in_%": null, "split-off_energy_of_the_conduction_edge_in_r²SCAN_in_eV": null, "spin_splitting_at_the_conduction_edge_in_r²SCAN_in_meV": 0, "linear_coefficient_of_the_conduction_edge's_spin_splitting_in_r²SCAN_in_eV_Å": 0, "share_of_Rashba's_pattern_in_the_conduction_edge's_spins_in_r²SCAN_in_%": 0, "share_of_the_conduction_edge's_spins_on_one_axis_in_r²SCAN_in_%": null, "overall_share_of_the_conduction_edge's_spins_on_one_axis_in_r²SCAN_in_%": null, "valley_splitting_of_the_valence_edge_in_r²SCAN_in_meV": 0}, "notes_on_the_results": {"notes": ["Band gap with the coupling: 0.17 eV, indirect, from a point near k = (0.5, 0.48, 0.5) to a point near k = (0, 0, 0.28), against 0.15 eV without it. Here k is in the reciprocal axes of the conventional cell.", "Without the coupling, neither edge is a threefold level that lies clear of the other bands, so no split-off energy is given."]}, "run_times": {"this_calculation": ["r²SCAN+SOC single point with band energies (6 atoms, 108 k-points, with a search for the band edges over many further k-points): 88 s on 16 vCPUs (AMD EPYC)."]}}